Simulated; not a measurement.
{"formula": "CoNiZn6", "space_group": "I4/mmm", "property": "plasma frequency and Fermi velocity", "method": {"name": "r²SCAN", "program": "The DFT code and BoltzTraP2 26.3.1", "known_error": "In our tests on 28 metals, its plasma frequencies missed the measured ones by 13% in the median and were mostly too high, most of all in the magnets Fe and FeSn, at 1.7 and 2.6 times the measured."}, "notes": ["BoltzTraP2 interpolated the bands from 1212 irreducible k-points. The sums over the Fermi surface are at 300 K, without spin–orbit coupling, averaged over magnetic domains. The plasma frequency is Drude's, unscreened. All electrons are taken to have one mean free path λ, which isn't calculated. Correlations that make electrons heavier are left out.", "These are the figures of the magnetic order that is given, and can change much with that order.", "The remaining notes are on the crystal's structure and ground state.", "r²SCAN puts the magnetic metals Cr, Fe and Co too low in energy beside many of their compounds, so one that has been made can seem unstable, most of all where that element is among its competing phases.", "r²SCAN can give a metal moments that are too large, or that the real one lacks, and can choose the wrong order."], "caution": "The crystal's structure or ground state is in some doubt; see the notes after the results.", "values": {"plasma_frequency_eV": 5.65, "rms_fermi_velocity_1e5_m_per_s": 7.58, "resistivity_times_mean_free_path_1e-16_ohm_m2": 12.4, "lowest_plasma_frequency_eV": 5.43, "highest_plasma_frequency_eV": 5.76, "resistivity_times_mean_free_path_along_best_axis_1e-16_ohm_m2": 12.0, "resistivity_times_mean_free_path_along_worst_axis_1e-16_ohm_m2": 13.3}, "structure": {"cell": {"a": 4.225, "c": 11.549}, "sites": [["Co", "2a", 0, 0, 0], ["Ni", "2b", 0, 0, 0.5], ["Zn", "4e", 0, 0, 0.2511], ["Zn", "8g", 0, 0.5, 0.1145]], "relaxed_in": "r²SCAN", "starting_structure": "a calculated one from the Alexandria database"}, "ground_state": {"method": "r²SCAN", "program": "dft", "energy_above_hull_meV_per_atom": 82, "magnetic_order": "antiferromagnetic"}, "notes_on_the_results": {"notes": ["The plasma frequency is 5.76 eV in the ab plane and 5.43 along c, with a root mean square of 5.65. On their own k-mesh, these sums have 0.27 states per eV and atom at the Fermi level.", "The resistivity times λ is 12.0 × 10⁻¹⁶ Ω m² in the ab plane and 13.3 along c, with a harmonic mean of 12.4.", "The remaining notes are on the crystal's structure and ground state.", "The crystal's relaxation moved far from the starting structure.", "The crystal's relaxation began in space group Fmmm with 8 atoms in the primitive cell, and ended within 0.03 Å of the higher symmetry of space group I4/mmm."]}, "run_times": {"this_property": ["r²SCAN single point with band energies, 8 runs (16 atoms, 432 k-points, spin-polarised): from 2.8 min (bands at 72 k-points) to 11 min (bands at 606 k-points) on 16 vCPUs (Intel Xeon), summing to 46 min.", "BoltzTraP2, band interpolation and Boltzmann transport, 4 runs (16 atoms, 14 bands): from 12 s (72 irreducible k-points) to 15 s (1,212 irreducible k-points) on 4 vCPUs (AMD EPYC), summing to 53 s.", "Together these used 12 vCPU-hours."]}}